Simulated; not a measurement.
{"formula": "Hf2TiNi3PdAs4", "space_group": "Pm", "property": "orbital make-up of the electronic states", "method": {"name": "r²SCAN, with Löwdin's projections of the states", "program": "our DFT code", "known_error": "In our tests on 61 crystals, our DFT code and VASP agreed within 0.05 eV on a centre and 1 point on a share nine times in ten, but another choice of orbitals often changes a share by 10 to 60% of itself, and typically moves a centre by 0.1 eV, or by 0.3 for an early metal's d and 0.7 for a metal's p."}, "notes": ["Our DFT code projects the states on free atoms' orbitals, made orthogonal by Löwdin's method, and our own script averages over energy, so counts and shares are approximate.", "A shell's centre is the mean energy of the middle 80% of its filled states, over all its element's atoms, and its marks are the means around their 10% and 90% points. Its count includes its share of the bonds, so a formally empty shell has one too.", "Energies are from the Fermi level, and states are counted down to −12 eV, or −17 for Hf 5d, Ti 3d, As 4s and As 4p. A shell may have gaps between its marks, so its centre is a mean and needn't be a level. Weight in a distant band can pull a mark far out, and the centre too.", "Densities of states are of both spins, and are converged to about 5%, except beside narrow peaks and in dips. Those at the Fermi level are averaged over about 0.1 eV, so beside a steep edge they take in its tail.", "The rest of the states lies in shells that aren't named, such as most elements' outer s, or in no orbital, as between the atoms. Most metals' empty p shells aren't projected on, so their neighbours' counts and shares take in part of that weight.", "These states are calculated without spin–orbit coupling, which would split Hf 5d."], "values": {"filled_shells": {"Hf 5d": {"electrons_per_atom": 3.2, "centre_eV": -3.31, "lower_mark_eV": null, "upper_mark_eV": -0.8}, "Ti 3d": {"electrons_per_atom": 3.0, "centre_eV": -2.39, "lower_mark_eV": -6.5, "upper_mark_eV": -0.6}, "Ni 3d": {"electrons_per_atom": 8.9, "centre_eV": -2.25, "lower_mark_eV": -4.0, "upper_mark_eV": -1.0}, "Pd 4d": {"electrons_per_atom": 9.1, "centre_eV": -3.99, "lower_mark_eV": -5.8, "upper_mark_eV": -1.9}, "As 4s": {"electrons_per_atom": 1.5, "centre_eV": -12.28, "lower_mark_eV": -13.3, "upper_mark_eV": -8.0}, "As 4p": {"electrons_per_atom": 3.8, "centre_eV": -4.47, "lower_mark_eV": -6.7, "upper_mark_eV": -1.5}}, "states_at_the_fermi_level_per_eV_per_atom": 0.11, "mean_states_per_eV_per_atom_in_ranges_from_the_fermi_level": {"−1.5 to 0 eV": 0.63, "−0.3 to 0 eV": 0.14, "0 to 0.3 eV": 0.46, "0 to 1.5 eV": 0.57}, "shares_at_the_fermi_level_percent": {"Ni 3d": 29, "Hf 5d": 23, "Ti 3d": 22, "As 4p": 17, "Pd 4d": 4, "As 4s": 1, "the rest": 4}, "states_at_the_fermi_level_per_eV_per_atom_of_its_element": {"Hf 5d": 0.14, "Ti 3d": 0.27, "Ni 3d": 0.12, "Pd 4d": 0.055, "As 4s": 0.003, "As 4p": 0.053}}, "structure": {"cell": {"a": 6.311, "b": 3.761, "c": 7.356, "beta": 91.12}, "sites": [["Hf", "1a", 0, 0, 0], ["Hf", "1b", 0.0707, 0.5, 0.3718], ["Ti", "1a", 0.5004, 0, 0.8724], ["Ni", "1a", 0.3833, 0, 0.2491], ["Ni", "1b", 0.1765, 0.5, 0.7472], ["Ni", "1b", 0.6767, 0.5, 0.1279], ["Pd", "1a", 0.9049, 0, 0.6221], ["As", "1a", 0.3157, 0, 0.568], ["As", "1a", 0.7584, 0, 0.3046], ["As", "1b", 0.3029, 0.5, 0.0586], ["As", "1b", 0.7661, 0.5, 0.813]], "relaxed_in": "r²SCAN", "starting_structure": "a calculated one from the Open Quantum Materials Database"}, "ground_state": {"method": "r²SCAN", "program": "our DFT code", "energy_above_hull_meV_per_atom": 19, "magnetic_order": "none"}, "notes_on_the_results": {"notes": ["Part of Hf 5d lies far down, among the s bands, which pull its lower mark down to −8.7 eV, so that isn't given as a value.", "Within 1.5 eV of the Fermi level the density of states, per eV and atom and averaged over about 0.1 eV, is highest (0.94) at −0.70 eV. Within 1.5 eV of the Fermi level it is lowest (0.10) at −0.05 eV."]}, "run_times": {"this_property": ["Our DFT code, r²SCAN single point with density of states (11 atoms, 300 k-points, 1,782-point k-mesh for the density of states): 98 s on 16 vCPUs (AMD EPYC)."]}}